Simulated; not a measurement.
{"material": "amorphous SiO₂/largely crystalline HfO₂ with an oxide layer of 75% Ho and 25% Ce", "family": "dipole layers between amorphous silica and largely crystalline hafnia", "design": {"dopant": "Ho", "codopant": "Ce", "share": 25}, "added_cations_1e14_per_cm2": {"Ce": 1.81, "Ho": 5.44}, "method": "Learned potentials made this structure. NEP89 quenched the two films, and PET-MAD relaxed them, and then, with every mass set to 25 u, melted the middle of the stack at 5000 K, held it at 3200 K for 4.5 ps, cooled it to 1400 K in 9 ps and then to 100 K, and relaxed it. r²SCAN in our DFT code at 500 eV (PAW, Γ point, dipole correction) then relaxed it for up to 12 steps, towards 0.12 eV/Å. Atoms tagged 0 stayed where the potentials put them, and those tagged 2 moved as one body. The undoped stacks' and crystalline oxides' values were calculated beforehand in our DFT code, with the same PAW files. A threshold shift is the vacuum step of a blank, which is the same stack with a layer of HfO₂, less this stack's. The learned potential is poor for open 4f shells, so it melted Y in place of Ho, and only the DFT relaxation tells the two apart. There Ho is trivalent, with its 4f electrons held in the core, so their levels are left out of the gap.", "check_against_measurements": "This method missed its check: for six elements, differences between mean shifts were 0.32 V off, where 0.25 was allowed and predicting no change gives 0.44. That supports a large change's direction, and not its size. The other quantities are unchecked. No measured shift was compared for Ce. No measured shift was compared for Ho.", "limits": "There is no silicon channel, gate metal or fixed charge, and the layer was put at the interface by hand. The potentials have no explicit long-range electrostatics. PET-MAD's energies favour large dipoles more than r²SCAN's do, so it probably exaggerates differences between layers. The slab's free faces can set its gap. The melt's height is fixed by an assumed volume for each oxide, which the added thickness mostly repeats.", "note": "This is one small glass. Its step scatters from glass to glass by 0.6 to 1.2 V, depending on the layer, so only the mean of many is a prediction. A state's shares are as our DFT code divides it among the atoms, and another division would give other shares.", "caution": "Some of these results are doubtful; see the notes after them.", "zero_of_the_shifts": "The blank only adds HfO₂ to HfO₂, which should shift nothing, yet its vacuum step lies 0.26 ± 0.05 V from that of the stack with no layer, for an unknown cause. So the zero of these shifts is unsure by about that much, and those from the blank were mostly more negative than the measured ones.", "threshold_shift_of_all_cells_V": {"mean": -0.411, "standard_error": 0.067, "cells": 126, "mean_from_the_stack_with_no_layer": -0.133}, "r2SCAN": {"vacuum_step_hafnia_less_silica_eV": -0.526, "slab_gap_eV": 1.566, "highest_filled_state_shares": {"O": 0.94, "Si": 0.01, "Hf": 0.02, "Ho": 0.02, "Ce": 0.01}, "lowest_empty_state_shares": {"O": 0.04, "Si": 0.0, "Hf": 0.01, "Ho": 0.0, "Ce": 0.96}, "threshold_shift_V": -0.27, "largest_force_left_eV_per_angstrom": 0.081, "dopants": {"Ce": {"effective_coordination_number": 4.28, "oxygen_bond_angstrom": 2.209, "share_of_its_oxygens_on_Si": 0.0, "share_of_its_oxygens_on_Hf": 1.0}, "Ho": {"effective_coordination_number": 5.4, "oxygen_bond_angstrom": 2.257, "share_of_its_oxygens_on_Si": 0.31, "share_of_its_oxygens_on_Hf": 0.77}}, "Si_O_Si_bridges": 43, "oxygens_on_one_Si": 9, "O_O_bonds": 0}, "structure_from_the_learned_potentials": {"cell_angstrom": [10.5, 10.5, 29.0], "elements": "O Si O O Si O O O Si O O O Si Si O O Si O O Si Si Si O O O O O O O Si Si O O Si O Si Si O Si O O O O O O O Si O O Si O Si O Si O Si O O O Si O O O Si O O Si Si O O O O O O Hf O O Hf O Hf O Hf O O Hf O O O O O O Hf O O Hf Hf O O Hf O Hf O O O O O O Hf Hf Hf O Hf O Hf Hf O Hf O O O O Hf O O O Hf Hf O O Hf O O O Hf O O Hf O O O Hf O O O Ho O O Ho O Ce O Ho O O O O O O O Ce Ho Ho Ho O O", "tags": "111010011110011110000000011011011100110100001000111110100110100100001011222122221211212122112121111122112111112221121122112212211222121112221221111111111111111111111", "positions_angstrom": [[0.797, 8.913, 12.211], [9.726, 8.781, 11.844], [6.0, 6.174, 8.895], [5.727, 4.44, 7.197], [4.568, 8.417, 13.025], [9.86, 3.636, 5.797], [4.069, 10.345, 7.536], [5.949, 8.547, 12.085], [1.664, 1.78, 13.75], [6.852, 3.825, 9.728], [7.476, 7.882, 10.133], [3.89, 1.062, 5.193], [5.192, 7.603, 5.981], [7.178, 1.951, 9.638], [0.638, 5.498, 10.249], [3.171, 5.845, 9.086], [1.591, 6.326, 9.231], [2.062, 2.992, 5.546], [9.553, 6.292, 5.955], [6.739, 4.906, 8.355], [4.602, 10.347, 5.991], [10.162, 10.208, 6.423], [0.714, 2.523, 7.734], [4.682, 3.587, 5.109], [3.867, 2.398, 7.452], [8.919, 9.643, 12.923], [2.285, 1.689, 12.229], [0.279, 1.008, 5.626], [8.721, 2.03, 9.0], [8.522, 8.676, 9.237], [3.622, 2.554, 5.832], [1.709, 7.783, 9.927], [0.14, 2.345, 13.792], [6.146, 7.471, 10.875], [6.201, 0.14, 6.158], [4.479, 6.776, 8.825], [2.054, 8.684, 11.229], [0.699, 1.547, 10.108], [4.22, 1.172, 8.478], [3.394, 1.618, 9.777], [7.399, 4.626, 5.221], [4.439, 8.884, 5.283], [8.222, 4.952, 7.668], [5.248, 6.187, 5.187], [5.861, 1.464, 8.78], [1.017, 6.368, 7.663], [5.783, 4.693, 5.605], [9.318, 7.638, 8.291], [0.323, 5.231, 12.941], [10.128, 5.668, 11.577], [2.422, 10.085, 10.585], [2.158, 1.152, 10.725], [9.515, 7.178, 11.736], [8.778, 4.847, 6.122], [4.66, 9.869, 13.72], [7.301, 9.563, 6.661], [8.658, 9.953, 5.882], [0.966, 4.73, 18.107], [3.217, 8.168, 12.187], [10.303, 7.266, 7.047], [7.124, 1.259, 11.045], [10.142, 0.188, 7.977], [4.367, 7.405, 7.352], [7.215, 4.588, 11.389], [7.586, 9.566, 8.264], [0.325, 8.695, 6.393], [10.347, 1.604, 8.745], [0.586, 2.57, 6.118], [6.829, 3.675, 12.587], [6.732, 8.081, 6.258], [9.471, 9.398, 10.325], [4.75, 7.787, 10.048], [8.768, 9.431, 21.876], [5.269, 6.708, 22.076], [1.77, 8.182, 23.461], [1.526, 10.015, 18.022], [3.511, 1.787, 23.885], [0.016, 0.346, 22.355], [5.262, 4.179, 21.879], [0.016, 5.595, 22.362], [6.934, 3.062, 17.154], [5.271, 8.182, 23.466], [3.707, 8.529, 15.928], [5.744, 4.751, 15.429], [7.017, 0.344, 22.362], [6.692, 7.21, 16.136], [7.015, 1.784, 23.89], [1.352, 2.08, 18.871], [0.019, 9.478, 23.828], [1.767, 6.708, 22.073], [8.198, 1.432, 14.025], [8.748, 9.093, 19.879], [1.765, 1.458, 22.069], [6.332, 5.956, 11.414], [8.763, 2.931, 23.466], [2.078, 8.948, 19.67], [5.989, 9.695, 17.532], [6.886, 8.243, 19.784], [7.003, 2.713, 19.01], [0.064, 8.126, 19.732], [1.763, 2.93, 23.463], [7.022, 9.478, 23.839], [3.629, 3.45, 18.001], [10.324, 0.147, 20.234], [3.518, 7.038, 23.885], [8.71, 7.124, 17.858], [3.696, 0.994, 16.733], [3.311, 1.563, 18.546], [10.302, 0.81, 18.199], [4.758, 6.533, 15.699], [0.015, 1.783, 23.886], [3.517, 5.595, 22.36], [8.768, 6.708, 22.074], [5.065, 10.322, 15.723], [2.977, 5.358, 18.16], [8.766, 1.461, 22.073], [5.517, 9.884, 19.517], [4.059, 8.366, 19.591], [3.521, 9.48, 23.837], [0.02, 7.036, 23.89], [3.379, 0.186, 20.12], [9.818, 0.516, 14.625], [5.274, 9.429, 21.88], [5.267, 1.457, 22.076], [6.905, 4.696, 19.374], [8.77, 8.182, 23.463], [7.016, 5.594, 22.364], [10.325, 5.543, 20.208], [2.004, 7.324, 18.299], [3.516, 0.344, 22.359], [7.006, 4.226, 23.84], [1.773, 9.429, 21.876], [4.867, 6.113, 17.756], [5.263, 2.932, 23.465], [7.219, 0.263, 20.272], [10.021, 1.434, 16.375], [7.853, 8.784, 16.593], [8.757, 4.181, 21.882], [7.02, 7.034, 23.891], [1.763, 4.179, 21.88], [0.067, 6.578, 18.364], [0.008, 4.226, 23.836], [3.512, 4.229, 23.837], [3.499, 5.566, 20.142], [7.314, 3.224, 14.682], [5.545, 1.653, 14.889], [0.554, 6.81, 16.217], [4.191, 3.177, 15.82], [8.884, 4.551, 15.592], [0.214, 3.519, 19.945], [4.765, 7.064, 13.816], [7.41, 5.334, 17.067], [3.076, 5.364, 16.038], [8.746, 9.974, 18.094], [1.432, 0.272, 14.403], [2.432, 2.92, 14.603], [5.313, 1.519, 19.068], [6.969, 9.772, 15.122], [8.795, 4.811, 11.159], [1.541, 8.588, 16.019], [0.448, 4.47, 14.907], [5.425, 6.567, 19.712], [6.864, 0.185, 12.953], [9.069, 2.408, 19.003], [9.752, 9.225, 15.714]]}, "structure_after_r2SCAN": {"cell_angstrom": [10.5, 10.5, 29.0], "elements": "O Si O O Si O O O Si O O O Si Si O O Si O O Si Si Si O O O O O O O Si Si O O Si O Si Si O Si O O O O O O O Si O O Si O Si O Si O Si O O O Si O O O Si O O Si Si O O O O O O Hf O O Hf O Hf O Hf O O Hf O O O O O O Hf O O Hf Hf O O Hf O Hf O O O O O O Hf Hf Hf O Hf O Hf Hf O Hf O O O O Hf O O O Hf Hf O O Hf O O O Hf O O Hf O O O Hf O O O Ho O O Ho O Ce O Ho O O O O O O O Ce Ho Ho Ho O O", "tags": "111010011110011110000000011011011100110100001000111110100110100100001011222122221211212122112121111122112111112221121122112212211222121112221221111111111111111111111", "positions_angstrom": [[0.779, 9.009, 12.147], [9.711, 8.793, 11.804], [5.998, 6.171, 8.889], [5.727, 4.44, 7.197], [4.525, 8.39, 12.947], [9.86, 3.636, 5.797], [4.069, 10.345, 7.536], [5.939, 8.532, 12.062], [1.622, 1.738, 13.718], [6.852, 3.821, 9.719], [7.489, 7.847, 10.125], [3.89, 1.062, 5.193], [5.192, 7.603, 5.981], [7.18, 1.944, 9.623], [0.661, 5.475, 10.254], [3.17, 5.853, 9.096], [1.586, 6.319, 9.226], [2.062, 2.992, 5.546], [9.553, 6.292, 5.955], [6.739, 4.906, 8.355], [4.602, 10.347, 5.991], [10.162, 10.208, 6.423], [0.714, 2.523, 7.734], [4.682, 3.587, 5.109], [3.867, 2.398, 7.452], [8.856, 9.614, 12.871], [2.29, 1.642, 12.216], [0.279, 1.008, 5.626], [8.723, 2.036, 8.986], [8.513, 8.667, 9.228], [3.622, 2.554, 5.832], [1.655, 7.795, 9.884], [0.098, 2.292, 13.717], [6.154, 7.451, 10.864], [6.201, 0.14, 6.158], [4.479, 6.776, 8.825], [2.019, 8.716, 11.159], [0.702, 1.546, 10.103], [4.22, 1.172, 8.478], [3.41, 1.645, 9.779], [7.399, 4.626, 5.221], [4.439, 8.884, 5.283], [8.222, 4.952, 7.668], [5.248, 6.187, 5.187], [5.865, 1.466, 8.757], [1.017, 6.368, 7.663], [5.783, 4.693, 5.605], [9.318, 7.638, 8.291], [0.279, 5.2, 12.942], [10.132, 5.656, 11.563], [2.435, 10.09, 10.484], [2.167, 1.153, 10.7], [9.572, 7.185, 11.706], [8.778, 4.847, 6.122], [4.594, 9.838, 13.642], [7.301, 9.563, 6.661], [8.658, 9.953, 5.882], [0.926, 4.62, 17.949], [3.171, 8.163, 12.107], [10.303, 7.266, 7.047], [7.118, 1.245, 11.022], [10.142, 0.188, 7.977], [4.367, 7.405, 7.352], [7.221, 4.578, 11.377], [7.586, 9.566, 8.264], [0.325, 8.695, 6.393], [10.347, 1.604, 8.745], [0.586, 2.57, 6.118], [6.856, 3.651, 12.57], [6.732, 8.081, 6.258], [9.451, 9.414, 10.297], [4.765, 7.795, 10.032], [8.719, 9.292, 21.724], [5.219, 6.569, 21.924], [1.72, 8.043, 23.309], [1.442, 9.89, 17.859], [3.461, 1.648, 23.733], [-0.034, 0.207, 22.203], [5.212, 4.04, 21.727], [-0.034, 5.456, 22.21], [6.878, 2.987, 17.059], [5.221, 8.043, 23.314], [3.667, 8.451, 15.82], [5.715, 4.665, 15.336], [6.967, 0.205, 22.21], [6.659, 7.111, 16.0], [6.965, 1.645, 23.738], [1.303, 1.958, 18.727], [-0.031, 9.338, 23.676], [1.717, 6.569, 21.921], [8.153, 1.388, 13.947], [8.683, 8.947, 19.738], [1.716, 1.319, 21.917], [6.325, 5.936, 11.404], [8.713, 2.792, 23.314], [2.01, 8.847, 19.534], [5.954, 9.597, 17.409], [6.817, 8.131, 19.634], [6.958, 2.623, 18.902], [0.017, 7.994, 19.596], [1.714, 2.791, 23.31], [6.972, 9.339, 23.686], [3.578, 3.366, 17.859], [10.283, 0.008, 20.083], [3.469, 6.899, 23.733], [8.66, 7.023, 17.744], [3.655, 0.917, 16.613], [3.286, 1.487, 18.417], [10.233, 0.691, 18.078], [4.733, 6.443, 15.572], [-0.034, 1.644, 23.734], [3.467, 5.456, 22.208], [8.718, 6.57, 21.922], [5.027, 10.248, 15.634], [2.947, 5.282, 18.005], [8.716, 1.322, 21.921], [5.454, 9.78, 19.391], [3.992, 8.255, 19.452], [3.471, 9.341, 23.685], [-0.03, 6.897, 23.738], [3.322, 0.078, 19.962], [9.765, 0.465, 14.528], [5.224, 9.29, 21.728], [5.217, 1.318, 21.924], [6.856, 4.608, 19.27], [8.72, 8.043, 23.311], [6.966, 5.454, 22.212], [10.269, 5.416, 20.049], [1.944, 7.229, 18.14], [3.466, 0.205, 22.207], [6.957, 4.087, 23.688], [1.723, 9.29, 21.724], [4.842, 6.029, 17.632], [5.213, 2.793, 23.313], [7.171, 0.142, 20.123], [9.916, 1.36, 16.278], [7.799, 8.692, 16.46], [8.708, 4.042, 21.73], [6.971, 6.895, 23.739], [1.714, 4.04, 21.727], [0.017, 6.468, 18.222], [-0.041, 4.087, 23.684], [3.462, 4.09, 23.685], [3.441, 5.461, 19.987], [7.307, 3.163, 14.654], [5.534, 1.582, 14.798], [0.509, 6.682, 16.07], [4.171, 3.092, 15.708], [8.855, 4.476, 15.584], [0.2, 3.411, 19.785], [4.696, 7.01, 13.698], [7.336, 5.263, 16.993], [3.051, 5.289, 15.904], [8.694, 9.852, 17.967], [1.399, 0.232, 14.364], [2.369, 2.875, 14.589], [5.269, 1.425, 18.943], [6.931, 9.696, 15.004], [8.788, 4.836, 11.116], [1.484, 8.516, 15.907], [0.418, 4.456, 14.91], [5.354, 6.48, 19.598], [6.799, 0.176, 12.913], [9.028, 2.306, 18.895], [9.732, 9.137, 15.601]]}, "notes_on_the_results": {"known_limit": "Where our DFT code holds a lanthanide's 4f shell in the core, it uses pslibrary's PAW files with an added f projector. That projector was set by agreement with VASP, so a repeat in VASP isn't wholly independent. "}, "run_times": ["melt and quench of 2 cells with the learned potential PET-MAD, 64 runs (165 atoms): 2,097 to 5,542 s each on 4 vCPUs (AMD EPYC, Intel Xeon).", "r²SCAN relaxation in our DFT code, 128 runs (165 atoms): 341 to 6,477 s each on 16 vCPUs (AMD EPYC, Intel Xeon).", "HSE06 single point in our DFT code, 4 runs (165 atoms): 601 to 777 s each on 16 vCPUs (AMD EPYC)."]}